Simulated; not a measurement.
{"what": "the N 1s XPS line, atom by atom", "series": ["the N 1s line in this stack, by the atom's bonds and depth, with typical atoms of the commonest and the most unlike bondings", "the N 1s line of N in each bonding at an interface, from that of the TiN electrode there, by the stack"], "stack": "amorphous HfO₂ and amorphous SiO₂ between TiN(001) electrodes with 1.7 more O per nm²", "model": "The clean cell has 311 atoms and an area of 116 Å², with sides of 10.8 and 10.8 Å. It repeats the electrode and the oxide with no vacuum, so it's a shorted capacitor with two interfaces, whose outer planes of metal are 23.0 Å apart. The amorphous HfO₂ lies at interface 1 and reaches 12.2 Å from it, and the amorphous SiO₂ at interface 2. The electrode is 5 atomic planes of rock-salt TiN(001). It has r²SCAN's lattice. The oxide has 2 O atoms beyond its formula for each interface. So thin a glass lies partly in layers along the electrodes. The clean stack has fields of its own, which a charged defect feels: its bands fall towards the boundary between the oxides from both sides, by about 1.2 eV through the SiO₂. The learned potential PET-MAD melted the oxide and cooled it over 19 ps to its bulk's density, with springs that kept the electrode whole, the silica fully bonded and the layers from mixing. r²SCAN took the lowest of 3 such stacks, tried 56 local disturbances on it (none of the last round lowered it by over 0.06 eV), and relaxed its atoms and period. It is one model, and a real interface has many structures. A barrier comes from a straight line through the oxide's inner potentials, extended towards the metal, though in a glass they can bend. ", "method": "XPS binding energies by ΔSCF in VASP 6.6.1, with plane waves to 420 eV and PAW potentials, in the meta-GGA r²SCAN, the meta-GGA LAK and the GGA PBEsol, each self-consistent. A binding energy is the total energy with one core electron taken from one atom, less the ground state's, with the atoms held. The valence electrons relax about the hole. The hole is spherical and has no spin, and the other core electrons are frozen, so there are no multiplets, spin–orbit splittings, satellites or widths. The structures were relaxed beforehand in our DFT code's r²SCAN. The runs have the one k-point (¼, ¼, 0), 0.2 eV of Gaussian smearing and no spin. The electron goes to the Fermi level, so the cell stays neutral. The hole's periodic images are removed by this study's own model of a Gaussian charge between grounded plates, with the oxide's calculated optical permittivity. The metal's electrons screen the hole, partly on its own atom, whose gain is counted in the bands within about 1 eV of the Fermi level. Holes are made only in the metal and within about 5.5 Å of it, since in so small a cell a further one and its images can pull the oxide's conduction band down to the Fermi level. The PAW files are Hf_sv_GW, N, O, Si_GW and Ti_sv. Where mixing didn't settle, a run went on by direct minimisation, and any error from FEXCP is that first try's.", "known_errors": "Against measurements, this study's HSE06 values (r²SCAN's at metals) were off on average by 0.32 eV (28.4%) in 55 shifts of atoms at interfaces or defects (with the right sign in 50 of the 51 of 0.3 eV or more), 0.33 eV (12.1%) in 16 shifts between layers (with the right sign in 16 of the 16 of 0.3 eV or more) and 0.42 eV (42% of a typical shift of 1 eV) in 38 lines counted from another element's or from a metal's Fermi level. Our marks are 25% with nine right signs in ten for each of the first two groups, and 0.5 eV for the third. By those, the first misses. Without GeO₂'s values, whose miss led us to change Ge's PAW file, the first group was 0.29 eV (26.6%) off, and the first misses. 49 more measured values have no calculated one. A measured peak's assignment to a bonding is itself often inferred, and some were measured on another shell, as Ga's and Ge's 3d. As a test of the frozen core, HSE06's shifts between gas molecules were set against all-electron ΔSCF in PySCF: N 1s was, on average over 5 shifts, 0.07 eV (2%) off. The oxide's binding energies include this model's interface dipole, and are probably too high: against 18 measurements, such stacks' barriers for electrons in our DFT code's HSE06 were 0.8 eV off on average (25%) with oxidised interfaces and 1.3 eV (42%) with stoichiometric ones, mostly too low. In r²SCAN, in two stacks on Ru, a 4 × 4 mesh of k-points lowered the metal's line by 0.12 to 0.13 eV, which can be most of a metal atom's shift, and six of the oxide's by up to 0.06 eV (6% of a shift of 1 eV). In four stacks, twice the area moved eight of the oxide's lines by −0.07 to +0.12 eV. It raised most those whose hole draws part of an electron into the oxide, as happens where the barrier is low. ", "conventions": "A shift is positive where the binding energy is higher, and counts from a layer's mean line in the clean stack: N 1s from that of the electrode. A mean line is that of the layer's regular inner atoms, with their mean initial state and the mean screening of up to three of them. In the oxide they are those 3 to 5.5 Å from the metal, which screens them more than it would a thick film, and so unevenly that this zero is uncertain by a few tenths of an eV. A shift's initial-state part is that of the core's Kohn–Sham level in the ground state, and its final-state part is the rest, which comes from how the hole is screened. Each binding energy is calculated as a difference from the same line in a gas, and put on an absolute scale by the measured N 1s at 405.56 eV in NH₃ (as given in Huang, J. Chem. Theory Comput., 20, 7990, 2024). A shift uses no measured value. Bader charges are our DFT code's, in r²SCAN, without the hole. Atoms keep their numbers in the clean stack. A depth counts from the plane that divides two layers, which an interface's own atoms can lie on either side of.", "mean_lines": [{"line": "N 1s", "layer": "electrode", "inner_atoms": 13, "of_which_a_hole_counts_in_the_mean": 1, "shift_eV": "the zero", "N 1s binding energy from the Fermi level, eV": {"r²SCAN": 397.18, "LAK": 397.12, "PBEsol": 397.4}, "standard_deviation_of_their_initial_state_shifts_in_PBEsol_eV": 0.04}], "atoms_with_a_hole": [{"atom": "N60", "place": "4.2 Å into the electrode from the electrode's outer plane at interface 1", "bonds_angstrom": {"Ti65": 2.106, "Ti71": 2.107, "Ti64": 2.113, "Ti72": 2.116, "Ti94": 2.136, "Ti42": 2.157}, "bader_charge": -1.84, "N 1s shift, eV": {"r²SCAN": 0.0, "LAK": 0.0, "PBEsol": 0.0}, "parts_of_PBEsol's_shift_eV": {"initial_state": 0.0, "final_state": 0.0}, "N 1s binding energy from the Fermi level, eV": {"r²SCAN": 397.18, "LAK": 397.12, "PBEsol": 397.4}}, {"atom": "N108", "place": "in the electrode's outer plane at interface 1", "bonds_angstrom": {"Ti119": 2.107, "Ti118": 2.152, "Ti88": 2.154, "Ti110": 2.156, "Ti128": 2.174, "Hf174": 2.189}, "bader_charge": -1.84, "N 1s shift, eV": {"r²SCAN": 0.02, "LAK": 0.02, "PBEsol": 0.03}, "parts_of_PBEsol's_shift_eV": {"initial_state": -0.07, "final_state": 0.1}, "N 1s binding energy from the Fermi level, eV": {"r²SCAN": 397.2, "LAK": 397.14, "PBEsol": 397.43}}, {"atom": "N7", "place": "in the electrode's outer plane at interface 2", "bonds_angstrom": {"Ti41": 2.078, "Ti25": 2.107, "Ti26": 2.124, "Ti12": 2.139, "Ti19": 2.14}, "bader_charge": -1.7, "N 1s shift, eV": {"r²SCAN": -0.61, "LAK": -0.63, "PBEsol": -0.59}, "parts_of_PBEsol's_shift_eV": {"initial_state": -0.48, "final_state": -0.11}, "N 1s binding energy from the Fermi level, eV": {"r²SCAN": 396.56, "LAK": 396.49, "PBEsol": 396.8}}], "agreement_of_the_functionals_on_those_shifts": {"margin": 0.1, "all methods": {"on_each_atom's_sign": {"agree": 1, "disagree": 0, "too_close_to_tell": 2}, "on_each_pair's_order": {"agree": 2, "disagree": 0, "too_close_to_tell": 1}}, "LAK against r²SCAN": {"on_each_atom's_sign": {"agree": 1, "disagree": 0, "too_close_to_tell": 2}, "on_each_pair's_order": {"agree": 2, "disagree": 0, "too_close_to_tell": 1}, "mean_difference": -0.00667, "mean_absolute_difference_as_percent_of_the_mean_size": 3.2, "mean_absolute_difference_in_changes_between_atoms_as_percent_of_their_mean_size": 3.2}, "PBEsol against r²SCAN": {"on_each_atom's_sign": {"agree": 1, "disagree": 0, "too_close_to_tell": 2}, "on_each_pair's_order": {"agree": 2, "disagree": 0, "too_close_to_tell": 1}, "mean_difference": 0.01, "mean_absolute_difference_as_percent_of_the_mean_size": 4.8, "mean_absolute_difference_in_changes_between_atoms_as_percent_of_their_mean_size": 3.2}}, "PBEsol's initial-state shifts of all the N atoms, with no hole": [{"layer": "electrode", "bonded_to": "five Ti and one Hf", "atoms": 6, "mean_eV": -0.05, "range_eV": [-0.26, 0.1]}, {"layer": "electrode", "bonded_to": "five Ti", "atoms": 20, "mean_eV": -0.47, "range_eV": [-0.65, -0.23]}, {"layer": "electrode", "bonded_to": "six Ti", "atoms": 39, "mean_eV": 0.04, "range_eV": [-0.16, 0.18]}], "median minutes for one hole on 32 CPUs, with each functional starting from the last one's orbitals": {"PBEsol": 26.3, "r²SCAN": 13.5, "LAK": 12.0}, "run_times": ["single points of the ground state in VASP, in PBEsol, then r²SCAN, then LAK (311 atoms): 2,135 s on 32 vCPUs (AMD EPYC).", "single points with a core hole in VASP, in PBEsol, then r²SCAN, then LAK, 3 runs (311 atoms): 2,676 to 3,427 s each on 32 vCPUs (AMD EPYC)."]}